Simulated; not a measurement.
{"formula": "MgBeS2", "space_group": "I-42d", "property": "point defect", "of": {"defect": "Al on Mg's site"}, "method": {"name": "HSE06 supercell at one k-point, with the atoms held where r²SCAN left them after a search in PBEsol, and corrected for its size", "program": "VASP 6.6.1, with our DFT code for the band gap and the permittivities, and pydefect 0.10.1 for the correction", "known_error": "Twenty donors' levels were 0.13 eV from measured ones on average, but the eight deeper than 0.1 eV were 0.3 off and the worst 1.2."}, "notes": ["Charges from +1 to −1 were calculated, in a supercell of 48 atoms whose images lie 9.9 Å apart. There, at one mean-value k-point, away from Γ, VASP relaxed ten defect structures with PBEsol, and then, with r²SCAN, the best at each charge that the defect held. A relaxation stops, often at its first step in the second functional, once it is predicted to gain under 4 meV more in the first or 8 meV in the second, and that gain is counted. One that runs out of steps may have up to 50 meV left. The size correction (after Kumagai and Oba) uses a static permittivity of 7.1 to 7.4 by axis.", "Only the nearest neighbours are listed, so longer bonds may be left out.", "The remaining notes are on the crystal's structure and ground state.", "The gap in r²SCAN is typically 20 to 30% too narrow, by our tests."], "caution": "Some of these results are doubtful; see the notes after them.", "structure": {"cell": {"a": 5.361, "c": 10.105}, "sites": [["Mg", "4a", 0, 0, 0], ["Be", "4b", 0, 0, 0.5], ["S", "8d", 0.2986, 0.25, 0.125]], "relaxed_in": "r²SCAN", "starting_structure": "a calculated one from the Alexandria database"}, "values": {"host_band_gap_eV": 4.18, "stable_charges": [1, 0], "further_charges_may_be_stable": true, "transition_levels": [{"charges": "+1/0", "above_valence_band_eV": null, "below_conduction_band_eV": null}]}, "ground_state": {"method": "r²SCAN", "program": "our DFT code", "energy_above_hull_meV_per_atom": 63, "magnetic_order": "none"}, "notes_on_the_results": {"notes": ["VASP then ran HSE06 on three of the defect's structures and on the perfect cell, with the atoms held. Those are the states that were stable in r²SCAN or might become so, and the hybrid hasn't tested any other charge. The valence-band top is the perfect cell's highest level, moved by r²SCAN's step from its k-point to the true top, and the gap of 4.2 eV is HSE06's by our DFT code.", "As the Fermi level rises through the gap, the defect's charge goes from +1 to 0. (+1/0) isn't settled: at a charge of 0, the study in r²SCAN, with self-interaction taken out, traps its electron, and the hybrid binds it less than that study does, and by under 0.6 eV if at all, on a structure from that study. It isn't known whether the defect can turn negative.", "Counting from the valence-band top, the study from r²SCAN's energies, in the same gap, has (+1/0) at 3.76 eV. That study's energy at a charge of 0 isn't plain r²SCAN's, whose self-interaction tends to spread a carrier. The trapped electron's energy is taken from its orbital, as calculated in the same structure without that carrier. Not all of that study's levels are settled.", "At a charge of +1, it has 4 S at 2.30 Å, where Mg had 4 S at 2.44 Å.", "With self-interaction taken out, the study in r²SCAN traps an electron 0.42 eV from the conduction-band bottom, at a charge of 0. Methods can differ by half an eV or more on such a carrier, even on one structure.", "These further numbers aren't settled. A state at a charge of 0 isn't counted, since a carrier is bound less than in r²SCAN with its self-interaction taken out. If it is counted, then by HSE06's own states, at +1 and 0, (+1/0) lies 0.11 eV below the conduction-band bottom.", "No starting structure put a second electron into the first one's distortion, so a state with two may lie lower than any here, which would deepen its level or add one.", "HSE06 often makes so wide a gap too narrow, by a few tenths of an eV or, in the widest, by over 2 eV, so levels may lie further from one edge or both than is given, and one just inside the true gap may be missed."]}, "run_times": {"this_property": ["Our DFT code, r²SCAN single point (8 atoms, 75 k-points): 3 s on 4 vCPUs (Intel Xeon 6975P-C).", "Our DFT code, HSE06 single point (8 atoms, 32 k-points): 5 s on 16 vCPUs (AMD EPYC).", "Our DFT code, r²SCAN single point with band energies (8 atoms, 147 k-points, bands at 4 k-points): 3 s on 4 vCPUs (Intel Xeon 6975P-C).", "Our DFT code, r²SCAN DFPT Γ-point phonons, permittivity and Born charges with their ground state (8 atoms, 75 k-points, further k-points of its own for the field's response): 24 s on 4 vCPUs (AMD EPYC).", "pydefect, finite-size charge corrections, 16 runs: 2 to 3 s each on 4 vCPUs, summing to 35 s.", "Its runs, timed or not, include those on the perfect crystal, and the semilocal search for the defect's structures."]}}